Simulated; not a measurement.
{"formula": "Th2H2SeS2", "space_group": "R-3m", "property": "effective masses", "method": {"name": "r²SCAN+rVV10 without spin–orbit coupling or phonons, as the bare bands' conductivity masses, averaged over each edge's carriers at 300 K", "program": "The DFT code and BoltzTraP2 26.3.1", "known_error": "We have no test on the bands of thorium, whose masses depend strongly on the functional."}, "notes": ["A carrier's mass is the harmonic mean over directions.", "The distance to the next band is the least at one k-point, among the states within 0.1 eV of the edge.", "In reality an actinide's 5f bands are much changed by spin–orbit coupling and by correlation, which are left out, so the figures for any edge that is made of them are only a rough guide.", "Coordinates of k are in the reciprocal axes of the conventional cell.", "The remaining notes are on the crystal's structure and ground state.", "The gap in r²SCAN+rVV10 is typically 20 to 30% too narrow, by our tests."], "caution": "Some of these results are doubtful; see the notes after them.", "structure": {"cell": {"a": 4.023, "c": 30.713}, "sites": [["Th", "6c", 0, 0, 0.2644], ["H", "6c", 0, 0, 0.3956], ["Se", "3a", 0, 0, 0], ["S", "6c", 0, 0, 0.1182]], "relaxed_in": "r²SCAN+rVV10", "starting_structure": "a calculated one from the Alexandria database"}, "values": {"electron_mass_mₑ": 0.9, "electron_masses_by_direction_mₑ": {"in the ab plane": 0.73, "along c": 1.8}, "electron_density_of_states_mass_mₑ": 0.86, "effective_density_of_conduction_states_at_300_K_per_cm3": 2e+19, "conduction_bottom_at": "Γ", "distance_to_the_next_conduction_band_eV": 0.09, "hole_mass_mₑ": 1.8, "hole_masses_by_direction_mₑ": {"in the ab plane": 1.8, "along c": 1.9}, "hole_density_of_states_mass_mₑ": 8.8, "effective_density_of_valence_states_at_300_K_per_cm3": 6.5e+20, "valence_top_at": "near k = (0.19, 0.19, 1.45)", "distance_to_the_next_valence_band_eV": 0.0}, "ground_state": {"method": "r²SCAN+rVV10", "program": "dft", "energy_above_hull_meV_per_atom": 43, "magnetic_order": "none"}, "notes_on_the_results": {"notes": ["HSE06 puts the valence top near k = (0.09, 0.09, 0), so the holes' masses may differ from these."]}, "run_times": {"this_property": ["r²SCAN+rVV10 single point with band energies, 2 runs (7 atoms, 100 k-points): 5 s (bands at 1 k-point) and 8 s (bands at 49 k-points) on 4 vCPUs (Intel Xeon).", "r²SCAN+rVV10 single point with band energies, 5 runs (7 atoms, 100 k-points): from 4 s (bands at 194 k-points) to 9 s (bands at 320 k-points) on 16 vCPUs, summing to 34 s.", "BoltzTraP2, band interpolation and Boltzmann transport (7 atoms, 5 bands, 745 irreducible k-points): 40 s on 4 vCPUs (AMD EPYC).", "Together these used 13 vCPU-minutes."]}}